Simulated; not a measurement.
{"formula": "La14ScIn", "space_group": "P4/mmm", "property": "electric field gradients and quadrupole couplings", "method": {"name": "r²SCAN", "program": "dft", "known_error": "In our tests on 74 crystals, 83 quadrupole couplings of various elements lay typically 10% from the measured ones, and within 25% four times in five, though small ones can be far off."}, "notes": ["The gradients are for atoms at rest. Vzz is the tensor's principal value of largest size. A coupling is the size of eQVzz/h, for the isotope's tabulated quadrupole moment Q (Stone, IAEA, INDC(NDS)-0833, 2021). A site's number counts its element's sites in the structure's order.", "Spin–orbit coupling is left out, which can move the gradients at and beside In. In our tests it moved some heavy elements' by next to nothing, and Bi's in Bi₂Se₃ by over half."], "caution": "Some of these results are doubtful; see the notes after them.", "structure": {"cell": {"a": 7.304, "c": 10.496}, "sites": [["La", "1a", 0, 0, 0], ["La", "1c", 0.5, 0.5, 0], ["La", "2e", 0, 0.5, 0.5], ["La", "2f", 0, 0.5, 0], ["La", "8r", 0.2506, 0.2506, 0.2579], ["Sc", "1b", 0, 0, 0.5], ["In", "1d", 0.5, 0.5, 0.5]], "relaxed_in": "r²SCAN", "starting_structure": "a calculated one from the Alexandria database"}, "values": {"sites": {"La1": {"Vzz_1e21_V_per_m2": 1.93, "asymmetry": 0.0, "isotope": "139La", "quadrupole_coupling_size_MHz": 9.6, "highest_NQR_line_MHz": 2.06}, "La2": {"Vzz_1e21_V_per_m2": 1.45, "asymmetry": 0.0, "isotope": "139La", "quadrupole_coupling_size_MHz": 7.21, "highest_NQR_line_MHz": 1.54}, "La3": {"Vzz_1e21_V_per_m2": 10.9, "asymmetry": 0.45, "isotope": "139La", "quadrupole_coupling_size_MHz": 54.2, "highest_NQR_line_MHz": 11.4}, "La4": {"Vzz_1e21_V_per_m2": -2.44, "asymmetry": 0.4, "isotope": "139La", "quadrupole_coupling_size_MHz": 12.1, "highest_NQR_line_MHz": 2.56}, "La5": {"Vzz_1e21_V_per_m2": 6.39, "asymmetry": 0.62, "isotope": "139La", "quadrupole_coupling_size_MHz": 31.8, "highest_NQR_line_MHz": 6.54}, "Sc": {"Vzz_1e21_V_per_m2": -0.64, "asymmetry": 0.0, "isotope": "45Sc", "quadrupole_coupling_size_MHz": 3.42, "highest_NQR_line_MHz": 0.733}, "In": {"Vzz_1e21_V_per_m2": 1.53, "asymmetry": 0.0, "Vzz_axis": "along c", "isotope": "115In", "quadrupole_coupling_size_MHz": 28.6, "highest_NQR_line_MHz": 4.77}}}, "ground_state": {"method": "r²SCAN", "program": "dft", "energy_above_hull_meV_per_atom": 30, "magnetic_order": "none"}, "notes_on_the_results": {"notes": ["By Löwdin's projections, In's p orbital along the axis of Vzz holds 0.74 electrons, and the two across it 0.78 each on average. These counts move charge from anions to cations, so they compare only between sites with like neighbours, and to about 0.03 electron. In our tests an imbalance of under 0.2 electron followed the gradient poorly.", "At La1, La2, La3, La4, La5 and Sc, a coarser mesh of k-points may change the gradient by up to a quarter, or by 0.04 × 10²¹ V/m² where it is small."]}, "run_times": {"this_property": ["r²SCAN single point with electric field gradients (16 atoms, 384 k-points): 24 s on 16 vCPUs (AMD EPYC).", "r²SCAN single point with electric field gradients (16 atoms, 150 k-points): 37 s on 4 vCPUs (AMD EPYC).", "r²SCAN single point (16 atoms, 392 k-points): 39 s on 16 vCPUs (AMD EPYC).", "Together these used 19 vCPU-minutes."]}}